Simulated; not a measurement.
{"formula": "Zr2Rh5GaB2", "space_group": "P4/mbm", "property": "electric field gradients and quadrupole couplings", "method": {"name": "r²SCAN", "program": "dft", "known_error": "In our tests on 74 crystals, 83 quadrupole couplings of various elements lay typically 10% from the measured ones, and within 25% four times in five, though small ones can be far off."}, "notes": ["The gradients are for atoms at rest. Vzz is the tensor's principal value of largest size. A coupling is the size of eQVzz/h, for the isotope's tabulated quadrupole moment Q (Stone, IAEA, INDC(NDS)-0833, 2021). A site's number counts its element's sites in the structure's order."], "caution": "Some of these results are doubtful; see the notes after them.", "structure": {"cell": {"a": 9.179, "c": 3.192}, "sites": [["Zr", "4g", 0.1754, 0.6754, 0], ["Rh", "2c", 0, 0.5, 0.5], ["Rh", "8j", 0.0705, 0.2171, 0.5], ["Ga", "2a", 0, 0, 0], ["B", "4g", 0.3768, 0.8768, 0]], "relaxed_in": "r²SCAN", "starting_structure": "a calculated one from the Alexandria database"}, "values": {"sites": {"Zr": {"Vzz_1e21_V_per_m2": -4.44, "asymmetry": 0.5, "isotope": "91Zr", "quadrupole_coupling_size_MHz": 18.9, "highest_NQR_line_MHz": 5.43}, "Rh1": {"Vzz_1e21_V_per_m2": -5.71, "asymmetry": 0.33}, "Rh2": {"Vzz_1e21_V_per_m2": -2.63, "asymmetry": 0.22}, "Ga": {"Vzz_1e21_V_per_m2": 2.92, "asymmetry": 0.0, "Vzz_axis": "along c", "isotope": "69Ga", "quadrupole_coupling_size_MHz": 12.1, "highest_NQR_line_MHz": 6.05}, "B": {"Vzz_1e21_V_per_m2": -0.35, "asymmetry": 0.32, "isotope": "11B", "quadrupole_coupling_size_MHz": 0.344, "highest_NQR_line_MHz": 0.175}}}, "ground_state": {"method": "r²SCAN", "program": "dft", "energy_above_hull_meV_per_atom": 15, "magnetic_order": "none"}, "notes_on_the_results": {"notes": ["By Löwdin's projections, Ga's p orbital along the axis of Vzz holds 0.74 electrons, and the two across it 0.86 each on average. These counts move charge from anions to cations, so they compare only between sites with like neighbours, and to about 0.03 electron. In our tests an imbalance of under 0.2 electron followed the gradient poorly.", "At Zr, Rh1, Rh2 and B, a coarser mesh of k-points may change the gradient by up to a quarter, or by 0.04 × 10²¹ V/m² where it is small."]}, "run_times": {"this_property": ["r²SCAN single point with electric field gradients, 2 runs (20 atoms): 23 s (324 k-points) and 56 s (700 k-points) on 16 vCPUs (Intel Xeon).", "r²SCAN single point (20 atoms, 324 k-points): 26 s on 16 vCPUs (Intel Xeon).", "Together these used 28 vCPU-minutes."]}}